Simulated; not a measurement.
{"material": "amorphous Zn₀.₇La₀.₃O₀.₈₄N₀.₂₁ on 4H-SiC", "family": "amorphous insulators on GaN and silicon carbide", "design": {"channel": "4H-SiC", "host": "Zn", "guest": "La", "share": 0.3, "nitrogen": 0.2}, "what": "one cell of amorphous Zn₀.₇La₀.₃O₀.₈₄N₀.₂₁", "formula": "La18Zn42N12O51", "method": "Quenched from the melt with the learned potential PET-MAD, which also gave the vibrations, and relaxed with its cell in r²SCAN (our DFT code). The gap with vibrations is from one snapshot, so its difference from the gap at rest is noisy. A gap is at Γ. It passes over one filled level for every 20 anions, and up to as many empty ones that are spread over fewer than ten atoms. The optical permittivity is from r²SCAN in VASP.", "check_against_measurements": {"summary": "Barriers for holes were compared with 18 photoemission values from three groups, mostly of simple oxides on GaN. A change of insulator within one group's values was 0.63 eV off, against 1.03 eV for predicting no change, but among the metal oxides alone it was hardly better than predicting no change. Barriers for electrons failed the same check (1.6 eV off, no better than no change), and oxynitrides, the interface's own dipole and the other properties are unchecked.", "properties": {"barrier for holes": {"bar": "missed, with an error in a change of 0.63 eV, where 0.5 was allowed and predicting no change gives 1.03", "least_change_taken_as_resolved": "0.65 eV"}}, "failed": {"barrier for electrons": "an error in a change of 1.63 eV, against a bar of 0.50 and 1.60 for predicting no change"}}, "known_limit": "Against 12 measured cases on GaN and SiC, ten of this method's conduction edges were within about 0.8 eV, as often high as low. MgO's was about 3 eV too low, and that of an oxide of Al and Ti 1.5 eV too high. So a change in the barrier for electrons between insulators was no better than predicting none.", "caveats": ["By our own rule, a cell is partly crystallised if its cations' strongest Bragg peak is over half a perfect crystal's. Glassy ones have 0.15 to 0.4 of it, and some lie between.", "The hybrid's gaps of these glasses can miss those of real films by about 2 eV either way. Silica's is 9.9 eV against a measured 8.9 (Afanas'ev and Stesmans, 2000), and MgO's barriers on GaN are 2.3 eV for holes and 0.1 for electrons, against a measured 1.2 and 2.8 (Supardan and colleagues, 2019)."], "quench_ps": 15.0, "partly_crystallised": false, "density_g_cm3": 5.541, "optical_permittivity_zz": 4.423, "gap_ev": {"r2scan": 1.902, "hse06": 2.824, "dielectric_dependent_pbe0": 3.355, "dielectric_dependent_pbe0_with_vibrations": 3.099}, "cations": {"La": {"anions_around": 6.111, "median_bond_angstrom": 2.47}, "Zn": {"anions_around": 3.429, "median_bond_angstrom": 1.971}}, "largest_force_left_ev_angstrom": 0.018, "structure_from_learned_potential": {"lattice_angstrom": [[12.301, 0.0, 0.0], [0.0, 12.301, 0.0], [0.0, 0.0, 12.301]], "sites_fractional": [["La", 0.4515, 0.3682, 0.8932], ["O", 0.7279, 0.5545, 0.1114], ["Zn", 0.126, 0.7261, 0.143], ["O", 0.476, 0.7289, 0.8047], ["Zn", 0.2167, 0.551, 0.9943], ["La", 0.0031, 0.2243, 0.3585], ["O", 0.596, 0.3466, 0.1019], ["Zn", 0.3541, 0.7253, 0.5538], ["Zn", 0.5487, 0.3637, 0.6046], ["Zn", 0.391, 0.3009, 0.3545], ["Zn", 0.2092, 0.8694, 0.4891], ["O", 0.3598, 0.5288, 0.9216], ["O", 0.747, 0.1455, 0.127], ["O", 0.9623, 0.1721, 0.6044], ["Zn", 0.4943, 0.6101, 0.91], ["Zn", 0.7354, 0.6134, 0.8438], ["Zn", 0.5641, 0.5018, 0.4183], ["O", 0.072, 0.0546, 0.7853], ["La", 0.2972, 0.5454, 0.3137], ["Zn", 0.5667, 0.7078, 0.6804], ["N", 0.7432, 0.2169, 0.5291], ["Zn", 0.7705, 0.2511, 0.6812], ["O", 0.9135, 0.055, 0.381], ["O", 0.816, 0.3998, 0.7054], ["O", 0.828, 0.3538, 0.0011], ["Zn", 0.8454, 0.0928, 0.5249], ["O", 0.4553, 0.7884, 0.2391], ["Zn", 0.6235, 0.4736, 0.2106], ["O", 0.2678, 0.2823, 0.8798], ["O", 0.2958, 0.3748, 0.2506], ["Zn", 0.7991, 0.6563, 0.3869], ["O", 0.3014, 0.6099, 0.6523], ["O", 0.0514, 0.8445, 0.2152], ["Zn", 0.743, 0.0089, 0.7082], ["O", 0.9729, 0.6745, 0.1081], ["O", 0.3231, 0.1265, 0.0655], ["O", 0.916, 0.9832, 0.0544], ["N", 0.7876, 0.139, 0.7985], ["O", 0.8832, 0.5642, 0.8939], ["La", 0.6569, 0.8638, 0.4746], ["Zn", 0.5148, 0.0605, 0.3535], ["O", 0.5286, 0.0314, 0.5178], ["N", 0.6488, 0.4366, 0.5212], ["Zn", 0.3025, 0.2733, 0.7161], ["Zn", 0.9569, 0.7388, 0.2733], ["Zn", 0.9028, 0.86, 0.6851], ["Zn", 0.1156, 0.3167, 0.9017], ["La", 0.2843, 0.761, 0.8173], ["La", 0.8029, 0.9787, 0.2294], ["Zn", 0.929, 0.9073, 0.4533], ["O", 0.9209, 0.3728, 0.4554], ["O", 0.0226, 0.3741, 0.2325], ["Zn", 0.7603, 0.3517, 0.438], ["O", 0.6547, 0.6829, 0.4079], ["O", 0.2021, 0.3906, 0.6634], ["La", 0.8767, 0.7977, 0.9975], ["O", 0.3687, 0.4131, 0.4678], ["O", 0.1673, 0.9134, 0.9591], ["Zn", 0.7373, 0.2844, 0.1784], ["La", 0.8875, 0.1641, 0.9878], ["O", 0.2627, 0.0129, 0.4698], ["N", 0.2477, 0.6374, 0.1299], ["O", 0.1427, 0.1437, 0.255], ["O", 0.379, 0.9335, 0.848], ["La", 0.1918, 0.2866, 0.1326], ["La", 0.5219, 0.1674, 0.1139], ["O", 0.1412, 0.4981, 0.4358], ["La", 0.4155, 0.9745, 0.6575], ["Zn", 0.0572, 0.9138, 0.8494], ["N", 0.2596, 0.7302, 0.4228], ["O", 0.5251, 0.1892, 0.9239], ["O", 0.4972, 0.793, 0.5723], ["Zn", 0.9967, 0.4751, 0.3557], ["Zn", 0.6647, 0.6901, 0.0728], ["O", 0.0322, 0.5633, 0.6697], ["Zn", 0.9471, 0.1447, 0.7584], ["O", 0.2691, 0.847, 0.6516], ["Zn", 0.5415, 0.6787, 0.3019], ["La", 0.0047, 0.3705, 0.6231], ["N", 0.4189, 0.1622, 0.2968], ["Zn", 0.1825, 0.5302, 0.737], ["Zn", 0.6378, 0.1356, 0.8461], ["Zn", 0.622, 0.1393, 0.5267], ["O", 0.1089, 0.4298, 0.014], ["Zn", 0.9956, 0.6449, 0.808], ["O", 0.7107, 0.7483, 0.9211], ["La", 0.1332, 0.0749, 0.5941], ["La", 0.2544, 0.0823, 0.8909], ["O", 0.2718, 0.9414, 0.2272], ["La", 0.1056, 0.998, 0.1262], ["N", 0.8148, 0.9393, 0.5884], ["La", 0.0823, 0.6628, 0.5154], ["O", 0.0548, 0.8698, 0.5333], ["O", 0.7048, 0.6471, 0.6909], ["O", 0.0758, 0.1729, 0.0145], ["O", 0.9875, 0.2965, 0.8169], ["Zn", 0.6889, 0.4373, 0.0036], ["Zn", 0.2785, 0.0844, 0.3288], ["O", 0.1343, 0.2435, 0.4914], ["Zn", 0.3144, 0.8196, 0.31], ["O", 0.8339, 0.8292, 0.3573], ["O", 0.7476, 0.3884, 0.2827], ["O", 0.5988, 0.9926, 0.766], ["N", 0.4978, 0.5314, 0.2856], ["Zn", 0.3642, 0.4709, 0.626], ["O", 0.7186, 0.8311, 0.1275], ["O", 0.5109, 0.7126, 0.0325], ["N", 0.6321, 0.9709, 0.3168], ["La", 0.5552, 0.8744, 0.9157], ["O", 0.6128, 0.5047, 0.885], ["O", 0.1514, 0.6226, 0.8593], ["La", 0.9354, 0.4912, 0.0988], ["Zn", 0.2182, 0.3705, 0.4916], ["Zn", 0.3851, 0.6995, 0.1146], ["O", 0.5121, 0.9721, 0.0778], ["Zn", 0.5783, 0.8848, 0.196], ["Zn", 0.7257, 0.5078, 0.6338], ["Zn", 0.8763, 0.4106, 0.8527], ["Zn", 0.3659, 0.9847, 0.1195], ["N", 0.9448, 0.6217, 0.3754], ["O", 0.2894, 0.1183, 0.698], ["N", 0.9596, 0.8024, 0.8106], ["N", 0.4408, 0.3542, 0.7033]]}, "structure_after_r2scan": {"lattice_angstrom": [[11.738, 0.252, 0.1], [0.252, 12.534, 0.115], [0.1, 0.115, 12.698]], "sites_fractional": [["La", 0.4718, 0.373, 0.9012], ["O", 0.7293, 0.5491, 0.1178], ["Zn", 0.115, 0.7155, 0.1383], ["O", 0.4688, 0.7401, 0.8247], ["Zn", 0.2184, 0.5568, 0.9893], ["La", 0.01, 0.2234, 0.371], ["O", 0.5919, 0.3515, 0.0966], ["Zn", 0.3781, 0.7277, 0.5459], ["Zn", 0.5775, 0.3367, 0.5966], ["Zn", 0.3716, 0.2436, 0.3365], ["Zn", 0.1884, 0.8669, 0.5267], ["O", 0.37, 0.5215, 0.933], ["O", 0.7352, 0.1499, 0.1333], ["O", 0.9609, 0.1889, 0.6032], ["Zn", 0.4934, 0.6178, 0.9249], ["Zn", 0.7422, 0.6203, 0.8473], ["Zn", 0.5191, 0.4674, 0.413], ["O", 0.0808, 0.0699, 0.7794], ["La", 0.2923, 0.486, 0.2667], ["Zn", 0.563, 0.7134, 0.7043], ["N", 0.7135, 0.2365, 0.5419], ["Zn", 0.7667, 0.2595, 0.6873], ["O", 0.8891, 0.0821, 0.3862], ["O", 0.8118, 0.4057, 0.6974], ["O", 0.8381, 0.36, 0.9861], ["Zn", 0.838, 0.1092, 0.5344], ["O", 0.4519, 0.7859, 0.2513], ["Zn", 0.6117, 0.4748, 0.2073], ["O", 0.2827, 0.2859, 0.8762], ["O", 0.3442, 0.3184, 0.1952], ["Zn", 0.7923, 0.6233, 0.3789], ["O", 0.3356, 0.6192, 0.6549], ["O", 0.0144, 0.8354, 0.1785], ["Zn", 0.7618, 0.0116, 0.7192], ["O", 0.9858, 0.6606, 0.065], ["O", 0.3028, 0.1109, 0.0679], ["O", 0.9039, 0.9921, 0.0465], ["N", 0.7903, 0.1481, 0.7998], ["O", 0.8953, 0.5618, 0.8797], ["La", 0.6797, 0.8629, 0.478], ["Zn", 0.498, 0.0289, 0.3621], ["O", 0.5226, 0.0266, 0.5204], ["N", 0.6328, 0.458, 0.5147], ["Zn", 0.33, 0.2838, 0.7188], ["Zn", 0.9406, 0.7518, 0.2819], ["Zn", 0.9228, 0.8573, 0.6676], ["Zn", 0.1304, 0.3444, 0.8823], ["La", 0.2675, 0.7856, 0.8222], ["La", 0.8061, 0.9841, 0.2326], ["Zn", 0.9552, 0.9401, 0.4551], ["O", 0.921, 0.3818, 0.4497], ["O", 0.0432, 0.3726, 0.2301], ["Zn", 0.7544, 0.3686, 0.4427], ["O", 0.6599, 0.6939, 0.4062], ["O", 0.2222, 0.3996, 0.6586], ["La", 0.8862, 0.8068, 0.9963], ["O", 0.3907, 0.3608, 0.4244], ["O", 0.1604, 0.9106, 0.9395], ["Zn", 0.7226, 0.28, 0.1929], ["La", 0.873, 0.1679, 0.9872], ["O", 0.1305, 0.002, 0.4519], ["N", 0.2452, 0.6258, 0.1315], ["O", 0.107, 0.1295, 0.2369], ["O", 0.3835, 0.9434, 0.8592], ["La", 0.1744, 0.2659, 0.1172], ["La", 0.5011, 0.1753, 0.113], ["O", 0.1613, 0.487, 0.4186], ["La", 0.4427, 0.9699, 0.6812], ["Zn", 0.0463, 0.9314, 0.8284], ["N", 0.2597, 0.7459, 0.4473], ["O", 0.519, 0.183, 0.935], ["O", 0.5077, 0.8012, 0.5902], ["Zn", 0.0061, 0.4704, 0.3434], ["Zn", 0.6739, 0.6899, 0.0807], ["O", 0.0447, 0.5728, 0.6579], ["Zn", 0.9544, 0.1684, 0.7578], ["O", 0.256, 0.8975, 0.6635], ["Zn", 0.5346, 0.6708, 0.323], ["La", 0.0101, 0.3834, 0.6147], ["N", 0.3738, 0.0992, 0.2995], ["Zn", 0.198, 0.5438, 0.7207], ["Zn", 0.6347, 0.1314, 0.8496], ["Zn", 0.6121, 0.1361, 0.5216], ["O", 0.1195, 0.4285, 0.007], ["Zn", 0.0016, 0.6533, 0.8013], ["O", 0.7142, 0.7473, 0.9318], ["La", 0.1559, 0.0999, 0.6044], ["La", 0.2588, 0.092, 0.8895], ["O", 0.2432, 0.9184, 0.227], ["La", 0.1013, 0.988, 0.104], ["N", 0.8206, 0.9583, 0.5895], ["La", 0.0859, 0.6517, 0.4934], ["O", 0.0272, 0.8249, 0.5469], ["O", 0.7069, 0.6465, 0.6989], ["O", 0.069, 0.1631, 0.002], ["O", 0.0058, 0.3142, 0.7978], ["Zn", 0.6944, 0.4416, 0.01], ["Zn", 0.2193, 0.0468, 0.3293], ["O", 0.1523, 0.255, 0.4952], ["Zn", 0.3023, 0.8125, 0.3215], ["O", 0.8572, 0.8546, 0.3682], ["O", 0.7257, 0.3812, 0.2908], ["O", 0.6154, 0.9878, 0.7903], ["N", 0.4813, 0.5381, 0.2807], ["Zn", 0.4157, 0.4925, 0.6694], ["O", 0.7263, 0.826, 0.1355], ["O", 0.5103, 0.7115, 0.0457], ["N", 0.6356, 0.9611, 0.324], ["La", 0.5513, 0.8762, 0.9429], ["O", 0.6209, 0.513, 0.8925], ["O", 0.1662, 0.6243, 0.848], ["La", 0.9413, 0.4932, 0.0852], ["Zn", 0.25, 0.3771, 0.504], ["Zn", 0.3873, 0.6921, 0.1401], ["O", 0.5108, 0.9778, 0.0989], ["Zn", 0.581, 0.8772, 0.2076], ["Zn", 0.7071, 0.5174, 0.6288], ["Zn", 0.8762, 0.4162, 0.8402], ["Zn", 0.3635, 0.9975, 0.1666], ["N", 0.945, 0.615, 0.3497], ["O", 0.3212, 0.1315, 0.6984], ["N", 0.9614, 0.8099, 0.8059], ["N", 0.4745, 0.3591, 0.7103]]}, "run_times": ["r²SCAN and HSE06 on the channel's crystal in our DFT code (8 atoms): 8 s on 16 vCPUs (Intel Xeon).", "melt, quench and vibrations of the glass with PET-MAD, 6 runs (123 atoms): 1,294 to 2,253 s each on 4 vCPUs (Intel Xeon).", "r²SCAN relaxation of the glass in our DFT code, 6 runs (123 atoms): 204 to 698 s each on 16 vCPUs (AMD EPYC, Intel Xeon).", "levels of the glass in our DFT code, once with HSE06 and twice with dielectric-dependent PBE0, 6 runs (123 atoms): 551 to 966 s each on 16 vCPUs (AMD EPYC, Intel Xeon).", "melt and quench of the insulator on the channel with PET-MAD, 10 runs (295 atoms): 627 to 1,708 s each on 16 vCPUs (AMD EPYC, Intel Xeon).", "r²SCAN relaxation of the stack in our DFT code, 10 runs (391 atoms): 242 to 934 s each on 16 vCPUs (AMD EPYC, Intel Xeon)."]}